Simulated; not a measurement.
{"material": "amorphous Si₆₅Mg₃₅ oxynitride with 56% N", "family": "silicate glasses and oxynitrides", "design": {"base": "Si", "second": "Mg", "second_percent": 35, "third": null, "third_percent": 0, "fourth": null, "fourth_percent": 0, "nitrogen": 56}, "nominal_atomic_percent": {"Mg": 15.29, "N": 31.54, "O": 24.78, "Si": 28.4}, "method": "One cell of this glass, which learned potentials quenched from the melt and DFT then relaxed. One cell's values scatter about the glass's. Springs kept the hot anions from pairing. So fast a quench leaves more disorder than a real glass has, and the composition may really crystallise or unmix. VASP then calculated the cells in r²SCAN+rVV10 at one k-point, without spin. A cell counts as relaxed if no force is over 0.15 eV/Å. A learned potential proposes how the ions follow a strain or a field, and directions in which it slides are pinned. That can leave one cell's modulus a fifth too high. The moduli are Voigt's averages, an upper bound. Neighbours are counted within 1.32 times the cation's usual distance to its three nearest anions, and their means are over the cations. The mean bond length averages each kind of bond's median. The formation energy is from the elements' crystals and molecules, whose runs had their own cutoff and k-meshes, with no correction. The electrons' responses are plain r²SCAN's. The spectrum is of independent electrons on a finer mesh, with the empty bands raised by HSE06's shift. Tauc's line is fitted where α is 30,000 to 200,000 per cm, and no gap is given where it ends well below the cells' lowest transitions. The index is at 633 nm, from ε∞ in a finite field, with that spectrum's dispersion.", "check_against_measurements": {"summary": "Against measurements on dense films and bulk glasses of oxides and oxynitrides, this method's mean error, and its root-mean-square error in a change, were: density 1% low and 5% (45 cases); Young's modulus 18% low and 21% (29 cases); index 1% high and 3% (34 cases); dielectric constant κ 3% low and 37% (76 cases); Tauc gap 13% low and 23% (31 cases, and 1 with no value). Over amorphous materials of all sorts, they were 1% high and 2% for 50 bond lengths, and 1% high and 13% for 53 coordination numbers. No formation energy or thermal conductivity was compared.", "properties": {"density": {"bar": "met", "least_change_taken_as_resolved": "12%"}, "Young's modulus": {"bar": "missed, with an error in a change of 21% (23% among films), against a bar of 11% and 64% for predicting no change", "least_change_taken_as_resolved": "26%"}, "refractive index": {"bar": "missed, with an error in a change of 4.1% among films, against a bar of 3.5% and 19% for predicting no change", "least_change_taken_as_resolved": "7%"}, "dielectric constant κ": {"bar": "missed, with an error in a change of 37% (45% among films), against a bar of 15% and 90% for predicting no change", "least_change_taken_as_resolved": "57%"}, "Tauc gap": {"bar": "missed, with an error in a change of 23%, against a bar of 9% and 39% for predicting no change", "least_change_taken_as_resolved": "26%"}, "mean bond length": {"bar": "missed, with an error in a change of 2.7% among films, against a bar of 2% and 22% for predicting no change", "least_change_taken_as_resolved": "4%"}, "mean coordination number": {"bar": "missed, with an error in a change of 13% (15% among films), against a bar of 10% and 69% for predicting no change", "least_change_taken_as_resolved": "17%"}}}, "atoms_in_the_cell": {"Mg": 16, "N": 32, "O": 24, "Si": 28}, "density_g_per_cm3": 2.89, "youngs_modulus_gpa": 173.453, "mean_coordination": 4.227, "mean_bond_length_angstrom": 1.855, "formation_energy_ev_per_atom": -1.909, "bulk_modulus_gpa": 117.954, "shear_modulus_gpa": 69.109, "failures": [], "structure_from_the_learned_potential": {"cubic_cell_side_angstrom": 10.511, "positions_angstrom": {"Mg": [[6.9, 0.208, 0.376], [6.378, 7.902, 3.287], [3.451, 0.369, 6.093], [4.257, 3.642, 7.333], [5.169, 8.768, 8.258], [5.773, 5.511, 0.434], [1.32, 9.743, 3.474], [4.821, 5.677, 4.788], [0.046, 4.041, 2.863], [8.717, 9.62, 4.045], [0.082, 3.447, 10.146], [2.361, 7.289, 1.498], [7.666, 4.671, 4.515], [7.542, 3.64, 8.851], [9.544, 9.014, 7.778], [10.382, 9.953, 0.327]], "N": [[10.438, 6.304, 3.996], [9.395, 7.38, 8.982], [2.281, 10.347, 9.475], [0.571, 0.636, 1.944], [1.754, 5.366, 2.23], [8.925, 7.441, 6.351], [2.611, 5.108, 4.873], [3.661, 8.86, 0.438], [4.954, 1.789, 3.155], [2.763, 4.964, 7.805], [5.015, 0.88, 10.025], [3.391, 8.722, 6.154], [3.471, 10.135, 4.001], [6.594, 1.678, 5.352], [9.49, 2.85, 8.234], [3.183, 0.846, 1.531], [1.7, 2.682, 3.461], [6.982, 9.257, 5.185], [3.784, 2.586, 5.59], [1.006, 8.103, 0.125], [2.214, 7.781, 3.522], [9.508, 2.853, 1.373], [2.937, 7.647, 8.566], [5.123, 5.987, 9.075], [1.191, 6.892, 6.316], [8.489, 5.02, 2.683], [4.424, 4.219, 1.501], [8.462, 0.62, 6.614], [8.908, 1.1, 3.727], [5.556, 0.108, 7.369], [10.124, 0.231, 8.87], [8.916, 3.357, 5.47]], "O": [[7.508, 1.2, 9.122], [5.525, 9.79, 2.014], [1.891, 3.087, 0.785], [5.382, 5.059, 6.536], [0.209, 5.317, 10.127], [5.784, 2.841, 8.246], [7.612, 5.435, 7.881], [5.722, 3.937, 3.995], [7.562, 4.555, 0.064], [9.556, 7.032, 1.233], [6.237, 8.942, 10.055], [8.334, 7.886, 3.208], [10.057, 5.177, 7.254], [1.013, 9.159, 7.502], [6.902, 6.445, 4.859], [2.918, 5.69, 10.501], [1.872, 1.097, 7.083], [5.71, 7.192, 1.507], [6.325, 7.518, 7.175], [4.722, 7.491, 4.132], [6.877, 2.922, 1.841], [1.077, 3.702, 6.124], [10.464, 8.988, 4.772], [8.653, 0.143, 1.188]], "Si": [[1.698, 6.156, 3.705], [2.186, 8.077, 7.055], [1.822, 5.283, 6.477], [5.235, 2.42, 4.702], [9.172, 6.581, 2.72], [2.778, 4.508, 1.188], [8.358, 1.789, 5.149], [3.582, 0.226, 0.017], [9.932, 3.623, 6.769], [8.937, 1.229, 8.182], [1.831, 1.804, 1.994], [7.279, 7.717, 5.801], [1.207, 0.183, 8.181], [5.384, 3.224, 2.38], [5.822, 1.256, 8.62], [3.417, 6.001, 8.948], [2.382, 3.305, 4.831], [6.767, 0.147, 6.166], [6.035, 5.954, 7.692], [9.45, 1.263, 2.122], [4.294, 0.311, 2.717], [9.036, 6.348, 7.756], [3.5, 8.48, 4.468], [10.375, 7.445, 5.304], [5.295, 8.567, 0.79], [10.324, 6.85, 10.309], [8.149, 3.901, 1.44], [2.361, 8.647, 9.83]]}}, "structure_relaxed_by_dft": {"cubic_cell_side_angstrom": 10.488, "positions_angstrom": {"Mg": [[6.877, 0.21, 0.387], [6.356, 7.901, 3.268], [3.425, 0.386, 6.071], [4.249, 3.631, 7.32], [5.115, 8.747, 8.208], [5.78, 5.495, 0.425], [1.315, 9.734, 3.473], [4.821, 5.666, 4.757], [0.06, 4.036, 2.829], [8.698, 9.605, 4.031], [0.093, 3.432, 10.113], [2.347, 7.272, 1.492], [7.647, 4.658, 4.507], [7.531, 3.62, 8.829], [9.525, 9.0, 7.756], [10.321, 9.899, 0.344]], "N": [[10.409, 6.289, 3.992], [9.346, 7.376, 8.975], [2.319, 10.325, 9.418], [0.565, 0.623, 1.931], [1.746, 5.351, 2.229], [8.903, 7.427, 6.341], [2.604, 5.09, 4.864], [3.656, 8.844, 0.436], [4.95, 1.783, 3.145], [2.737, 4.935, 7.809], [5.023, 0.901, 10.026], [3.387, 8.716, 6.148], [3.467, 10.121, 3.996], [6.585, 1.666, 5.334], [9.481, 2.845, 8.228], [3.172, 0.839, 1.525], [1.685, 2.673, 3.448], [6.96, 9.239, 5.169], [3.773, 2.573, 5.576], [0.999, 8.089, 0.116], [2.208, 7.767, 3.516], [9.497, 2.842, 1.36], [2.949, 7.627, 8.545], [5.112, 5.942, 9.052], [1.193, 6.877, 6.3], [8.47, 5.004, 2.672], [4.425, 4.209, 1.48], [8.445, 0.612, 6.613], [8.905, 1.104, 3.73], [5.537, 0.112, 7.363], [10.107, 0.227, 8.873], [8.885, 3.355, 5.478]], "O": [[7.498, 1.194, 9.113], [5.513, 9.757, 2.009], [1.886, 3.083, 0.775], [5.352, 5.051, 6.509], [0.199, 5.305, 10.096], [5.782, 2.84, 8.219], [7.594, 5.412, 7.852], [5.71, 3.93, 3.98], [7.551, 4.545, 0.052], [9.538, 7.028, 1.239], [6.226, 8.922, 10.012], [8.311, 7.87, 3.214], [10.04, 5.173, 7.25], [1.01, 9.137, 7.494], [6.884, 6.425, 4.844], [2.915, 5.702, 0.007], [1.834, 1.111, 7.049], [5.706, 7.163, 1.496], [6.304, 7.503, 7.161], [4.708, 7.479, 4.119], [6.873, 2.907, 1.827], [1.07, 3.695, 6.109], [10.437, 8.974, 4.761], [8.617, 0.127, 1.208]], "Si": [[1.691, 6.144, 3.704], [2.185, 8.058, 7.041], [1.815, 5.268, 6.47], [5.228, 2.409, 4.694], [9.147, 6.564, 2.721], [2.777, 4.502, 1.191], [8.349, 1.783, 5.151], [3.589, 0.226, 0.016], [9.914, 3.62, 6.762], [8.927, 1.223, 8.179], [1.822, 1.793, 1.984], [7.259, 7.701, 5.783], [1.202, 0.188, 8.166], [5.38, 3.209, 2.366], [5.814, 1.259, 8.609], [3.41, 5.98, 8.936], [2.377, 3.292, 4.816], [6.745, 0.143, 6.158], [6.019, 5.934, 7.668], [9.43, 1.259, 2.123], [4.285, 0.313, 2.711], [9.008, 6.338, 7.746], [3.488, 8.47, 4.464], [10.349, 7.43, 5.296], [5.289, 8.535, 0.773], [10.291, 6.839, 10.284], [8.14, 3.889, 1.428], [2.356, 8.631, 9.801]]}}, "run_times": ["melt and quench on the learned potential PET-MAD-S 1.6 (with VASP's single points, to correct its pressure), 6 runs (96 to 101 atoms): 7,048 to 7,451 s each on 4 vCPUs (AMD EPYC).", "r²SCAN+rVV10 relaxation in VASP, 6 runs (96 to 101 atoms): 152 to 350 s each on 16 vCPUs (AMD EPYC, Intel Xeon).", "r²SCAN response to a field in VASP, 4 runs (96 to 101 atoms): 487 to 848 s each on 16 vCPUs (AMD EPYC, Intel Xeon).", "r²SCAN+rVV10 force constants in VASP, 4 runs (96 to 101 atoms): 310 to 475 s each on 16 vCPUs (AMD EPYC, Intel Xeon).", "r²SCAN+rVV10 elastic constants in VASP, 6 runs (96 to 101 atoms): 675 to 917 s each on 16 vCPUs (AMD EPYC).", "HSE06 levels in VASP, 4 runs (96 to 101 atoms): 92 to 132 s each on 16 vCPUs (AMD EPYC).", "r²SCAN optical spectrum in VASP, 4 runs (96 to 101 atoms): 330 to 480 s each on 16 vCPUs (AMD EPYC)."]}